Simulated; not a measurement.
{"formula": "Zr2Ni", "space_group": "I4/mcm", "property": "the elastic constants, and the bulk, shear and Young's moduli, in HSE06", "method": {"name": "small strains in HSE06, starting from the crystal as relaxed in HSE06", "program": "dft", "run_in": "HSE06", "as_run": ["There are no reliable elastic constants in HSE06. By its stresses some strain costs next to nothing, or lowers the energy. That shows little in a magnet with next to no gap, since in our tests this calculation made 3 of 14 such crystals seem unstable, bcc Fe and fcc Ni among them."], "in_general": "The crystal is relaxed in HSE06, with D3 dispersion if its ground state is in HSE06+D3 or has layers, chains or molecules, and strained slightly along each independent direction, in its magnetic order. Each cell's atoms are relaxed on a coarse k-mesh, and r²SCAN's change of stress on a fine one corrects for that, except in magnetic, correlated or nearly gapless insulators. The moduli are Hill's means at 0 K. The DFT code relaxes the crystal and each strained cell's atoms, and gives the stresses. Our own scripts combine them and fit the constants."}, "caution": "Some of these results are doubtful; see the notes after them.", "structure": {"cell": {"a": 6.413, "c": 5.353}, "sites": [["Zr", "8h", 0.1651, 0.6651, 0], ["Ni", "4a", 0, 0, 0.25]], "relaxed_in": "HSE06", "starting_structure": "a measured one from the Crystallography Open Database"}, "values": {"bulk_modulus_in_HSE06_in_GPa": null, "shear_modulus_in_HSE06_in_GPa": null, "Young's_modulus_in_HSE06_in_GPa": null}, "notes_on_the_results": {"notes": ["There are no reliable elastic constants in HSE06. By its stresses some strain costs next to nothing, or lowers the energy. That shows little in a magnet with next to no gap, since in our tests this calculation made 3 of 14 such crystals seem unstable, bcc Fe and fcc Ni among them.", "A linear fit to the stresses all the same gives, in GPa, C₁₁ = 158, C₁₂ = 156, C₁₃ = 79.0, C₃₃ = 132, C₄₄ = 22.4, C₆₆ = 0.6 (atoms relaxed under strains of about 2%, x along a and y in the plane of a and b). Hill's mean of those gives a bulk modulus of 115 GPa and a shear modulus of 10.0 GPa. These numbers may be far off, and don't count as results."]}, "run_times": {"this_calculation": ["r²SCAN relaxation in a fixed cell for the elastic constants, 10 runs (6 atoms, 13×13×13 k-mesh, spin-polarised): from 1.7 min (3 steps) to 5.4 min (5 steps) on 16 vCPUs, summing to 37 min.", "HSE06 relaxation in a fixed cell for the elastic constants, 6 runs (6 atoms, 5×5×5 k-mesh, spin-polarised): from 2.1 min (3 steps) to 19 min (4 steps) on 16 vCPUs, summing to 71 min.", "r²SCAN single point for the elastic constants, 18 runs (6 atoms, spin-polarised): from 20 s (5×5×5 k-mesh) to 61 s (6×6×6 k-mesh) on 4 vCPUs (Intel Xeon), summing to 12 min.", "r²SCAN single point for the elastic constants, 10 runs (6 atoms, 13×13×13 k-mesh, spin-polarised): 31 s to 2.8 min each on 16 vCPUs, summing to 15 min.", "HSE06 single point for the elastic constants, 5 runs (6 atoms, 6×6×6 k-mesh, spin-polarised): 1.9 to 8.3 min each on 16 vCPUs, summing to 26 min.", "Together these used 41 vCPU-hours."]}}